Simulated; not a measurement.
{"formula": "Rh2Pt6Zn", "space_group": "C2/m", "property": "orbital make-up of the electronic states", "method": {"name": "r²SCAN, with Löwdin's projections of the states", "program": "our DFT code", "known_error": "In our tests on 61 crystals, our DFT code and VASP agreed within 0.05 eV on a centre and 1 point on a share nine times in ten, but another choice of orbitals often changes a share by 10 to 60% of itself, and typically moves a centre by 0.1 eV, or by 0.3 for an early metal's d and 0.7 for a metal's p."}, "notes": ["Our DFT code projects the states on free atoms' orbitals, made orthogonal by Löwdin's method, and our own script averages over energy, so counts and shares are approximate.", "A shell's centre is the mean energy of the middle 80% of its filled states, over all its element's atoms, and its marks are the means around their 10% and 90% points. Its count includes its share of the bonds, so a formally empty shell has one too.", "In our tests against measurement (in arXiv:1505.05245 and arXiv:2007.11150), r²SCAN put the d states of Zn and Cd 1.6 to 3.2 eV too high.", "Energies are from the Fermi level, and states are counted down to −12 eV, or −17 for Zn 3d. A shell may have gaps between its marks, so its centre is a mean and needn't be a level. Weight in a distant band can pull a mark far out, and the centre too.", "Densities of states are of both spins, and are converged to about 5%, except beside narrow peaks and in dips. Those at the Fermi level are averaged over about 0.1 eV, so beside a steep edge they take in its tail.", "The rest of the states lies in shells that aren't named, such as most elements' outer s, or in no orbital, as between the atoms. Most metals' empty p shells aren't projected on, so their neighbours' counts and shares take in part of that weight.", "These states are calculated without spin–orbit coupling, which would split Pt 5d.", "The remaining notes are on the crystal's structure and ground state.", "The magnetic orders were compared without spin–orbit coupling, which is strong on Rh, and can change which is lowest.", "r²SCAN can give a metal moments that are too large, or that the real one lacks, and can choose the wrong order."], "values": {"filled_shells": {"Rh 4d": {"electrons_per_atom": 8.3, "centre_eV": -2.61, "lower_mark_eV": -5.6, "upper_mark_eV": -0.4}, "Pt 5d": {"electrons_per_atom": 8.9, "centre_eV": -3.53, "lower_mark_eV": -6.1, "upper_mark_eV": -0.8}, "Zn 3d": {"electrons_per_atom": 10.0, "centre_eV": -7.21, "lower_mark_eV": -7.5, "upper_mark_eV": -5.9}}, "states_at_the_fermi_level_per_eV_per_atom": 1.09, "mean_states_per_eV_per_atom_in_ranges_from_the_fermi_level": {"−1.5 to 0 eV": 1.18, "−0.3 to 0 eV": 1.27, "0 to 0.3 eV": 1.09, "0 to 1.5 eV": 0.59}, "shares_at_the_fermi_level_percent": {"Pt 5d": 59, "Rh 4d": 35, "the rest": 6}, "states_at_the_fermi_level_per_eV_per_atom_of_its_element": {"Rh 4d": 1.73, "Pt 5d": 0.96, "Zn 3d": 0.018}}, "structure": {"cell": {"a": 8.717, "b": 3.884, "c": 8.273, "beta": 108.28}, "sites": [["Rh", "4i", 0.3343, 0, 0.7795], ["Pt", "4i", 0.0012, 0, 0.6763], ["Pt", "4i", 0.3322, 0, 0.1069], ["Pt", "4i", 0.3343, 0, 0.4457], ["Zn", "2a", 0, 0, 0]], "relaxed_in": "r²SCAN", "starting_structure": "a calculated one from the Alexandria database"}, "ground_state": {"method": "r²SCAN", "program": "our DFT code", "energy_above_hull_meV_per_atom": 37, "magnetic_order": "ferromagnetic"}, "notes_on_the_results": {"notes": ["Within 1.5 eV of the Fermi level the density of states, per eV and atom and averaged over about 0.1 eV, is highest (1.33) at −0.25 eV. Within 1.5 eV of the Fermi level it is lowest (0.29) at +1.05 eV."]}, "run_times": {"this_property": ["Our DFT code, r²SCAN single point with density of states (9 atoms, 500 k-points, 3,249-point k-mesh for the density of states, spin-polarised): 2.3 min on 16 vCPUs (Intel Xeon)."]}}